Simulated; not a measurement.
{"material": "amorphous SiO₂/largely crystalline HfO₂ with an oxide layer of 50% Al and 50% Tc", "family": "dipole layers between amorphous silica and largely crystalline hafnia", "design": {"dopant": "Tc", "codopant": "Al", "share": 50}, "added_cations_1e14_per_cm2": {"Al": 3.63, "Tc": 3.63}, "method": "Learned potentials made this structure. NEP89 quenched the two films, and PET-MAD relaxed them, and then, with every mass set to 25 u, melted the middle of the stack at 5000 K, held it at 3200 K for 4.5 ps, cooled it to 1400 K in 9 ps and then to 100 K, and relaxed it. r²SCAN at 500 eV (PAW, Γ point, dipole correction) then relaxed it for up to 12 steps, towards 0.12 eV/Å. Atoms tagged 0 stayed where the potentials put them, and those tagged 2 moved as one body. The undoped stacks' and crystalline oxides' values were calculated beforehand in the DFT code, with the same PAW files. A threshold shift is the vacuum step of a blank, which is the same stack with a layer of HfO₂, less this stack's. In trials with Tc alone, no chain of bonds joined the silica to the hafnia in 8 of 11 cells. The shift of such a cell is that of two separate faces with the oxide between them, and not of a bonded gate stack.", "check_against_measurements": "This method missed its check: for six elements, differences between mean shifts were 0.32 V off, where 0.25 was allowed and predicting no change gives 0.44. That supports a large change's direction, and not its size. The other quantities are unchecked. Measured with Al alone, in other stacks: +40 mV for each 10¹⁴/cm² (Suarez-Segovia et al., IEEE Electron Device Letters), and +0.12 V for 0.56 nm of its oxide (Zheng et al., IEEE Transactions on Electron Devices, 2022). No measured shift was compared for Tc.", "limits": "There is no silicon channel, gate metal or fixed charge, and the layer was put at the interface by hand. The potentials have no explicit long-range electrostatics. PET-MAD's energies favour large dipoles more than r²SCAN's do, so it probably exaggerates differences between layers. The slab's free faces can set its gap. The melt's height is fixed by an assumed volume for each oxide, which the added thickness mostly repeats.", "note": "This is one small glass. Its step scatters from glass to glass by 0.6 to 1.2 V, depending on the layer, so only the mean of many is a prediction. A state's shares are as the DFT code divides it among the atoms, and another division would give other shares.", "zero_of_the_shifts": "The blank only adds HfO₂ to HfO₂, which should shift nothing, yet its vacuum step lies 0.26 ± 0.05 V from that of the stack with no layer, for an unknown cause. So the zero of these shifts is unsure by about that much, and those from the blank were mostly more negative than the measured ones.", "left_out_of_the_mean_because": "the gap was under 0.2 eV", "r2SCAN": {"vacuum_step_hafnia_less_silica_eV": 0.056, "slab_gap_eV": 0.034, "highest_filled_state_shares": {"O": 0.95, "Si": 0.0, "Hf": 0.04, "Al": 0.0, "Tc": 0.01}, "lowest_empty_state_shares": {"O": 0.47, "Si": 0.02, "Hf": 0.0, "Al": 0.0, "Tc": 0.5}, "threshold_shift_V": -0.79, "largest_force_left_eV_per_angstrom": 0.1, "dopants": {"Al": {"effective_coordination_number": 4.24, "oxygen_bond_angstrom": 1.811, "share_of_its_oxygens_on_Si": 0.38, "share_of_its_oxygens_on_Hf": 0.44}, "Tc": {"effective_coordination_number": 3.87, "oxygen_bond_angstrom": 1.728, "share_of_its_oxygens_on_Si": 0.12, "share_of_its_oxygens_on_Hf": 0.24}}, "Si_O_Si_bridges": 44, "oxygens_on_one_Si": 8, "O_O_bonds": 0}, "structure_from_the_learned_potentials": {"cell_angstrom": [10.5, 10.5, 31.0], "elements": "O O Si O O O O O O O Si O O O Si Si O O Si Si O O Si Si O O Si O Si Si O Si Si Si Si Si O Si Si O Si O Si O O O O O Si O O O O O O Si O O O O O O O Si O O Si O O O O O O Hf Hf Hf O O O Hf O O O O O Hf O O O Hf Hf Hf O O O Hf O O O O O Hf O O O O O O O Hf O O O O Hf O Hf O O Hf Hf O O O Hf O O O O O Hf O Hf Hf Hf Hf O Hf O O O Hf O Hf Al O O O Tc O O O O Al O O Tc O Tc O Al O O O O O O Tc O O Al O", "tags": "1010001011010010111101101000001110001111111110101111000010000010000101112211222121112211111212222121121221212212111112122111222222211112111222211111111111111111111111111111", "positions_angstrom": [[5.564, 8.762, 12.059], [10.096, 2.97, 6.363], [9.992, 9.776, 10.844], [10.276, 7.886, 8.486], [8.275, 9.634, 7.843], [0.673, 5.413, 7.604], [8.31, 5.361, 10.493], [6.567, 9.819, 5.698], [1.208, 6.329, 10.039], [9.208, 0.656, 10.887], [7.968, 6.648, 6.712], [3.819, 4.518, 13.607], [10.433, 0.871, 7.907], [6.603, 4.826, 8.704], [4.86, 7.609, 11.189], [10.237, 1.318, 6.353], [5.948, 4.012, 11.14], [8.498, 1.493, 13.245], [8.161, 1.566, 11.676], [1.506, 5.061, 10.994], [8.426, 7.992, 5.856], [4.004, 2.165, 11.405], [4.873, 3.723, 14.527], [3.906, 7.888, 8.262], [1.742, 5.543, 12.507], [9.047, 0.356, 5.728], [1.273, 0.52, 8.738], [5.052, 3.951, 6.882], [8.095, 9.594, 6.23], [8.754, 8.41, 8.794], [5.85, 4.774, 15.219], [3.082, 5.946, 13.328], [3.2, 2.632, 10.065], [2.573, 0.771, 6.198], [4.541, 2.48, 7.333], [5.128, 10.182, 6.363], [10.44, 9.289, 12.328], [8.082, 0.389, 14.354], [5.981, 8.939, 13.627], [1.84, 9.898, 14.216], [6.696, 5.195, 10.283], [3.862, 6.849, 12.219], [5.532, 2.579, 11.766], [2.69, 4.151, 10.324], [7.0, 0.989, 15.376], [2.347, 10.496, 7.634], [6.563, 1.366, 11.406], [4.578, 6.407, 8.113], [9.294, 4.079, 10.311], [0.178, 4.172, 11.092], [5.992, 6.574, 10.675], [8.438, 2.997, 11.082], [7.896, 7.128, 8.281], [5.435, 1.147, 7.045], [3.135, 2.264, 6.537], [9.962, 4.317, 7.325], [4.99, 10.076, 14.253], [4.354, 2.448, 8.94], [2.32, 7.533, 8.023], [6.473, 6.124, 6.355], [8.878, 5.3, 6.602], [1.109, 0.936, 5.518], [4.146, 8.256, 9.851], [0.96, 6.769, 8.498], [9.624, 3.639, 8.772], [4.681, 8.892, 7.248], [5.628, 5.337, 7.505], [1.931, 1.729, 9.606], [3.78, 10.468, 5.439], [8.833, 8.747, 10.351], [0.409, 5.933, 16.989], [0.788, 9.951, 9.889], [5.729, 5.682, 23.55], [6.984, 2.18, 25.132], [8.567, 3.991, 20.363], [5.986, 2.172, 21.376], [8.452, 5.684, 23.737], [5.73, 2.18, 23.55], [5.692, 0.431, 25.507], [3.247, 7.382, 19.98], [5.69, 7.436, 25.506], [4.451, 9.202, 19.94], [4.359, 2.473, 15.422], [1.891, 3.928, 21.787], [0.437, 3.932, 25.498], [9.568, 7.432, 24.025], [6.258, 2.882, 17.33], [9.815, 7.26, 21.813], [5.792, 7.312, 17.076], [3.266, 0.438, 20.237], [8.727, 0.653, 20.071], [6.986, 9.178, 25.132], [7.062, 0.289, 21.228], [3.204, 2.183, 23.746], [5.732, 9.177, 23.548], [9.567, 3.932, 24.024], [0.438, 0.431, 25.499], [9.325, 9.154, 20.256], [8.454, 9.181, 23.738], [4.577, 3.901, 21.931], [0.129, 7.683, 14.624], [4.316, 7.435, 24.036], [8.869, 7.343, 18.601], [8.134, 7.43, 25.555], [2.879, 3.932, 25.558], [4.558, 7.424, 21.862], [5.691, 3.934, 25.507], [7.819, 9.174, 16.653], [8.131, 3.932, 25.55], [1.729, 9.181, 25.132], [1.819, 0.378, 21.658], [0.437, 7.432, 25.499], [6.84, 8.713, 19.168], [10.08, 5.386, 19.702], [6.014, 5.769, 21.434], [4.606, 2.172, 19.95], [0.778, 2.2, 21.454], [0.48, 5.676, 23.542], [9.848, 3.993, 21.939], [1.73, 5.68, 25.13], [6.986, 5.682, 25.131], [1.808, 7.443, 21.5], [4.563, 0.44, 21.904], [9.887, 2.328, 20.02], [9.567, 0.433, 24.026], [3.202, 9.184, 23.746], [2.878, 0.432, 25.561], [3.203, 5.684, 23.744], [0.477, 2.18, 23.544], [8.133, 0.43, 25.553], [4.318, 0.433, 24.037], [9.816, 0.546, 21.854], [1.84, 7.077, 16.483], [0.61, 9.146, 21.343], [5.806, 9.167, 21.421], [4.318, 3.934, 24.035], [1.932, 9.205, 19.749], [3.353, 3.918, 20.347], [2.206, 5.548, 19.892], [0.479, 9.177, 23.544], [8.45, 2.181, 23.738], [1.731, 2.181, 25.13], [2.876, 7.432, 25.559], [0.756, 5.647, 21.352], [8.55, 7.449, 20.516], [0.165, 0.29, 18.708], [6.11, 7.522, 14.386], [8.455, 1.133, 17.82], [1.364, 0.088, 17.524], [4.689, 5.634, 19.949], [7.502, 9.592, 13.586], [1.138, 9.039, 16.648], [7.958, 6.323, 16.64], [6.446, 6.336, 15.616], [2.99, 0.421, 17.998], [2.157, 2.233, 19.92], [7.334, 7.957, 17.684], [7.408, 2.329, 19.868], [0.295, 9.286, 14.115], [9.577, 10.389, 14.934], [5.347, 1.171, 14.796], [5.648, 2.649, 13.419], [8.495, 3.058, 15.712], [7.632, 5.825, 20.169], [8.671, 4.092, 18.137], [7.11, 7.665, 21.593], [7.043, 3.94, 21.738], [7.917, 2.695, 17.244], [3.024, 7.246, 17.953], [1.017, 1.253, 16.381], [9.49, 5.754, 17.961], [2.773, 6.634, 14.752]]}, "structure_after_r2SCAN": {"cell_angstrom": [10.5, 10.5, 31.0], "elements": "O O Si O O O O O O O Si O O O Si Si O O Si Si O O Si Si O O Si O Si Si O Si Si Si Si Si O Si Si O Si O Si O O O O O Si O O O O O O Si O O O O O O O Si O O Si O O O O O O Hf Hf Hf O O O Hf O O O O O Hf O O O Hf Hf Hf O O O Hf O O O O O Hf O O O O O O O Hf O O O O Hf O Hf O O Hf Hf O O O Hf O O O O O Hf O Hf Hf Hf Hf O Hf O O O Hf O Hf Al O O O Tc O O O O Al O O Tc O Tc O Al O O O O O O Tc O O Al O", "tags": "1010001011010010111101101000001110001111111110101111000010000010000101112211222121112211111212222121121221212212111112122111222222211112111222211111111111111111111111111111", "positions_angstrom": [[5.613, 8.857, 11.993], [10.096, 2.97, 6.363], [9.944, 9.846, 10.788], [10.276, 7.886, 8.486], [8.275, 9.634, 7.843], [0.673, 5.413, 7.604], [8.349, 5.419, 10.462], [6.567, 9.819, 5.698], [1.205, 6.34, 10.038], [9.125, 0.701, 10.668], [7.968, 6.648, 6.712], [3.918, 4.562, 13.562], [10.433, 0.871, 7.907], [6.603, 4.826, 8.704], [4.925, 7.676, 11.151], [10.237, 1.318, 6.353], [5.954, 4.1, 11.131], [8.61, 1.509, 13.094], [8.152, 1.606, 11.562], [1.528, 5.079, 10.996], [8.426, 7.992, 5.856], [4.018, 2.236, 11.414], [4.989, 3.816, 14.504], [3.906, 7.888, 8.262], [1.829, 5.568, 12.492], [9.047, 0.356, 5.728], [1.273, 0.52, 8.738], [5.052, 3.951, 6.882], [8.095, 9.594, 6.23], [8.754, 8.41, 8.794], [5.957, 4.894, 15.161], [3.189, 5.988, 13.282], [3.203, 2.644, 10.065], [2.573, 0.771, 6.198], [4.541, 2.48, 7.333], [5.128, 10.182, 6.363], [10.359, 9.524, 12.331], [8.202, 0.453, 14.253], [6.078, 9.027, 13.555], [2.036, 10.182, 13.765], [6.731, 5.255, 10.266], [3.944, 6.878, 12.152], [5.553, 2.657, 11.743], [2.68, 4.163, 10.285], [7.149, 1.11, 15.248], [2.347, 10.496, 7.634], [6.55, 1.429, 11.345], [4.578, 6.407, 8.113], [9.316, 4.124, 10.302], [0.189, 4.202, 11.106], [6.066, 6.66, 10.62], [8.418, 3.061, 11.038], [7.896, 7.128, 8.281], [5.435, 1.147, 7.045], [3.135, 2.264, 6.537], [9.962, 4.317, 7.325], [5.115, 10.176, 14.202], [4.354, 2.448, 8.94], [2.32, 7.533, 8.023], [6.473, 6.124, 6.355], [8.878, 5.3, 6.602], [1.109, 0.936, 5.518], [4.165, 8.294, 9.827], [0.96, 6.769, 8.498], [9.624, 3.639, 8.772], [4.681, 8.892, 7.248], [5.628, 5.337, 7.505], [1.939, 1.725, 9.612], [3.78, 10.468, 5.439], [8.84, 8.736, 10.356], [0.488, 6.335, 16.834], [0.782, 9.956, 9.885], [5.836, 6.076, 23.39], [7.091, 2.574, 24.972], [8.685, 4.367, 20.208], [6.07, 2.585, 21.208], [8.559, 6.079, 23.577], [5.837, 2.575, 23.389], [5.799, 0.826, 25.346], [3.338, 7.805, 19.843], [5.797, 7.831, 25.346], [4.578, 9.597, 19.766], [4.496, 2.558, 15.397], [2.006, 4.314, 21.603], [0.544, 4.327, 25.338], [9.675, 7.827, 23.864], [6.418, 3.059, 17.178], [9.919, 7.656, 21.637], [5.905, 7.526, 16.942], [3.354, 0.826, 20.071], [8.79, 0.988, 19.985], [7.093, 9.573, 24.972], [7.151, 0.7, 21.116], [3.311, 2.578, 23.586], [5.839, 9.572, 23.388], [9.674, 4.327, 23.864], [0.545, 0.826, 25.339], [9.487, 9.55, 20.03], [8.561, 9.576, 23.578], [4.689, 4.305, 21.749], [0.486, 7.89, 14.393], [4.423, 7.83, 23.876], [8.982, 7.722, 18.402], [8.24, 7.825, 25.394], [2.986, 4.327, 25.398], [4.672, 7.82, 21.697], [5.798, 4.329, 25.347], [7.919, 9.31, 16.3], [8.238, 4.327, 25.39], [1.836, 9.576, 24.971], [1.934, 0.781, 21.513], [0.544, 7.827, 25.339], [6.963, 9.206, 18.846], [10.183, 5.781, 19.534], [6.123, 6.17, 21.258], [4.711, 2.574, 19.77], [0.887, 2.581, 21.296], [0.587, 6.071, 23.382], [9.969, 4.377, 21.767], [1.837, 6.075, 24.97], [7.092, 6.077, 24.971], [1.921, 7.83, 21.366], [4.651, 0.85, 21.729], [9.983, 2.642, 19.867], [9.674, 0.828, 23.866], [3.309, 9.579, 23.586], [2.985, 0.828, 25.401], [3.309, 6.078, 23.584], [0.584, 2.575, 23.384], [8.24, 0.826, 25.393], [4.425, 0.828, 23.877], [9.934, 0.896, 21.714], [1.966, 7.396, 16.305], [0.73, 9.54, 21.206], [5.883, 9.572, 21.288], [4.425, 4.329, 23.874], [2.051, 9.616, 19.636], [3.453, 4.307, 20.173], [2.312, 5.958, 19.726], [0.586, 9.572, 23.384], [8.557, 2.576, 23.577], [1.838, 2.576, 24.97], [2.983, 7.827, 25.399], [0.868, 6.038, 21.202], [8.691, 7.833, 20.32], [0.476, 0.764, 18.214], [6.199, 7.599, 14.274], [8.525, 1.273, 17.798], [1.662, 0.537, 17.06], [4.802, 6.037, 19.772], [7.608, 9.659, 13.49], [1.376, 9.455, 16.145], [8.064, 6.519, 16.536], [6.542, 6.469, 15.556], [3.22, 0.74, 17.758], [2.254, 2.608, 19.739], [7.435, 8.254, 17.492], [7.506, 2.72, 19.662], [0.522, 9.539, 14.02], [9.738, 10.557, 14.831], [5.488, 1.273, 14.74], [5.748, 2.734, 13.381], [8.73, 3.124, 15.737], [7.745, 6.209, 19.983], [8.804, 4.386, 18.013], [7.22, 8.102, 21.323], [7.154, 4.334, 21.558], [8.072, 2.884, 17.26], [3.078, 7.7, 17.797], [1.477, 1.714, 15.889], [9.549, 6.089, 17.778], [2.958, 6.728, 14.684]]}, "run_times": ["melt and quench of 2 cells with the learned potential PET-MAD, 64 runs (172 atoms): 3,551 to 6,414 s each on 4 vCPUs (AMD EPYC, Intel Xeon).", "r²SCAN relaxation, 128 runs (172 atoms): 168 to 1,793 s each on 16 vCPUs (AMD EPYC, Intel Xeon).", "HSE06 single point, 2 runs (172 atoms): 1,101 to 1,253 s each on 16 vCPUs (AMD EPYC, Intel Xeon)."]}